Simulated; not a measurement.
{"material": "I4/mmm In(101) on P-3m1 La₂O₃(0001)", "family": "metals on semiconductors and insulators", "design": {"substrate": "La2O3", "film": "In", "fit": 1}, "method": "One abrupt interface between two stoichiometric slabs in vacuum, at 0 K, with the film strained to the substrate. Indices are on the axes of each space group's standard setting. Each crystal was relaxed beforehand in r²SCAN+rVV10 in VASP. The learned potential PET-MAD ranked its faces and endings, and with D3 chose the arrangement, and but for magnetic metals and some other magnets set the film's thinning and inner displacements and each slab's far face, which DFT holds as they are. r²SCAN+rVV10 in our DFT code (PAW, 480 eV, dipole correction) relaxed up to 6 Å on each side of the interface, and the same atoms of each slab alone, for up to three pairs of endings. The values are those of the pair with the highest work of separation less the cost of its two cuts, which is the potential's less what the bare slabs gain in DFT. Band edges are those of the unstrained bulk crystals in HSE06, plus any spin–orbit shift from r²SCAN in VASP, lined up by the atoms' potentials in each slab's middle, and followed to the interface along any field there.", "check_against_measurements": {"summary": "The barriers were compared with published measurements on 249 pairs, whatever face was measured and with a pair's two barriers related by its measured gap, and were 0.45 eV off for electrons and 0.53 for holes (root mean square), with the largest misses on wide gaps. Their differences between two substrates under one metal beat predicting none, though for electrons only narrowly without the gaps of over 5 eV, but those between two metals on one substrate didn't: they were 0.44 eV off against 0.38, though 70% of those measured at 0.2 eV or more had the right sign. The works were compared with those of 62 pairs, mostly from liquid drops on ceramics or glass and then raised by 28% (the median by which the solid metals' calculated surface energies exceed their liquids' measured surface tensions), and were 0.76 J/m² too high on average, most of all on nitrides, SiC and diamond, and their differences were worse than predicting none (1.04 against 0.54 J/m²). The dipole is unchecked. Where two metals' barriers were calculated to differ by 0.65 eV or more, the measured difference was typically a third of that, so a ranking of metals is the calculation's, and may not hold in real contacts. The 25 electron barriers that were calculated at 0.6 eV or less, with 1.5 eV or more for holes, were 0.5 eV too low on average. About a fifth of the library was added after this comparison: most of its magnets, ordered alloys and semimetals, every crystal of over 24 atoms, and those with Pr, Nd or a noble gas. Eleven electron barriers with those metals, seven of them Cr's, were then 0.77 eV off, or 0.43 without Cr on BN, which was 2.2 eV too low. Three more were stopped unfinished.", "properties": {"electron barrier": {"bar": "missed, with an error in a change of substrate of 0.63 eV, against a bar of 0.40 and 1.31 for predicting no change", "least_change_taken_as_resolved": "0.65 eV"}, "hole barrier": {"bar": "missed, with an error in a change of substrate of 0.80 eV, against a bar of 0.40 and 1.71 for predicting no change", "least_change_taken_as_resolved": "0.8 eV"}}, "failed": {"a barrier's change between two metals on one substrate": "an error of 0.44 eV, against a bar of 0.40 and 0.38 for predicting no change", "work of separation": "an error in a change of 1.04 J/m², against a bar of 0.45 and 0.54 for predicting no change"}}, "warnings": ["Nothing tests how far the two crystals would react in time, or whether this interface could be grown. Other faces, endings or oxygen contents can give very different values."], "caution": "Some of these results are doubtful; see the notes after them.", "substrate": {"formula": "La2O3", "space_group": "P-3m1", "face": "(0001)", "cells_in_the_ending": 1, "outer_planes_before_relaxing": "O, La at 0.7 Å, O at 2.1 Å", "on_the_relaxed_bare_face": "each element's outermost atom lies at a depth of 0.0 Å for O and 0.6 Å for La", "hse06_gap_eV": 5.27, "r2scan_rvv10_gap_without_spin_orbit_coupling_eV": 4.18, "spin_orbit_coupling_included": true, "bare_ionisation_energy_eV": 6.37, "bare_electron_affinity_eV": 1.09}, "film": {"formula": "In", "space_group": "I4/mmm", "face": "(101)", "cells_in_the_ending": 1, "outer_planes_before_relaxing": "In, In at 2.7 Å", "note": "The lattice lengths are the unstrained crystal's, and the bare levels the strained film's.", "bare_work_function_eV": 3.93}, "fit": "4 cells of In(101) on 3 of La₂O₃(0001), with [1-1-1] along [1-100], in 40.0 Å² and 65 atoms; the film is strained by +2.8% and +2.1% in the plane and −4.1% along its normal", "values": {"electron_barrier_eV": 2.06, "hole_barrier_eV": 3.22, "work_of_separation_J_per_m2": 0.55, "shortest_distance_across_A": 2.36, "interface_dipole_eV": 0.78}, "standard_errors": {}, "definitions": {"electron_barrier_eV": "The substrate's conduction edge less the Fermi level.", "hole_barrier_eV": "The Fermi level less the substrate's valence edge.", "work_of_separation_J_per_m2": "The energy to part the interface into two relaxed slabs, with the film still strained.", "shortest_distance_across_A": "The shortest distance between an atom of the substrate and one of the film.", "interface_dipole_eV": "How far joining raises the film's levels against the substrate's, from where a common vacuum level puts them."}, "search": ["the learned potential PET-MAD, with D3's dispersion, relaxed 32 placings, and has a work of separation of 0.60 J/m² for this one", "La₂O₃ ends, before relaxing and in one cell of its face, in O, La at 0.7 Å, O at 2.1 Å"], "other_endings": [], "bonding": "shortest distance across 2.36 Å (In–O, the film's atom first); contacts within 1.17 times their covalent radii and 0.7 Å of both atoms' shortest: In–O 5.0 per nm² at 2.36–2.38 Å, In–La 7.5 per nm² at 3.64–3.99 Å", "structure": {"cell_A": [[0.0, 6.797, 0.0], [-5.886, -3.398, 0.0], [0.0, 0.0, 43.2]], "symbols": "O La O La O O La O La O O La O La O O La O La O O La O La O O La O La O O La O La O O La O La O O La O La O In In In In In In In In In In In In In In In In In In In In", "substrate_atoms": 45, "positions_from_the_learned_potential_A": [[-3.93, 2.26, 6.85], [-1.96, 1.13, 7.48], [-3.92, 0.01, 9.01], [-3.93, 2.26, 10.51], [-1.96, 1.13, 11.18], [-3.92, 2.27, 12.95], [-1.96, 1.13, 13.6], [-3.92, 0.0, 15.1], [-3.92, 2.27, 16.59], [-1.96, 1.13, 17.24], [-3.89, 2.24, 19.04], [-1.98, 1.15, 19.72], [-4.22, -0.23, 21.24], [-3.97, 2.27, 22.81], [-1.99, 1.16, 22.37], [-0.0, 2.26, 6.85], [-3.93, 4.53, 7.48], [-5.88, -3.39, 9.01], [-0.0, 2.26, 10.51], [-3.92, 4.53, 11.18], [-0.0, 2.27, 12.95], [-3.92, -2.27, 13.6], [0.0, 0.0, 15.1], [-0.0, 2.27, 16.59], [-3.92, -2.27, 17.24], [-0.05, 2.23, 19.05], [-3.91, 4.53, 19.68], [-5.55, 3.21, 21.35], [-5.81, -1.18, 22.67], [-3.84, 4.55, 23.56], [-1.96, 5.66, 6.85], [-0.0, 4.53, 7.48], [-1.96, 3.4, 9.01], [-1.96, 5.66, 10.51], [-5.88, 1.13, 11.18], [-1.96, 5.66, 12.95], [-0.0, 4.53, 13.6], [-1.96, 3.4, 15.1], [-1.96, 5.66, 16.59], [-0.0, 4.53, 17.24], [-1.95, -1.06, 19.05], [-5.89, 1.12, 19.68], [-1.96, 3.77, 21.2], [-1.92, 5.62, 22.66], [-0.03, 4.43, 23.52], [-2.73, -0.0, 36.35], [-0.76, -0.02, 33.71], [-1.73, 1.68, 31.18], [-2.61, -0.17, 28.62], [-3.59, -2.04, 25.83], [-2.73, 3.4, 36.35], [-0.76, 3.38, 33.71], [-1.73, 5.07, 31.18], [-2.59, 3.34, 28.67], [-3.55, 1.56, 26.31], [-5.67, -1.7, 36.35], [-3.7, -1.72, 33.71], [-4.67, -0.02, 31.18], [-5.54, -1.66, 28.64], [-0.72, 0.64, 25.98], [-5.67, 1.7, 36.35], [-3.7, 1.68, 33.71], [-4.67, 3.38, 31.18], [-5.64, 1.72, 28.61], [-0.52, 4.09, 25.72]], "relaxed_positions_A": [[-3.93, 2.26, 6.85], [-1.96, 1.13, 7.48], [-3.92, 0.01, 9.01], [-3.93, 2.26, 10.51], [-1.96, 1.13, 11.18], [-3.92, 2.27, 12.95], [-1.96, 1.13, 13.6], [-3.92, 0.0, 15.1], [-3.92, 2.27, 16.59], [-1.96, 1.13, 17.24], [-3.89, 2.24, 19.03], [-1.98, 1.15, 19.73], [-4.15, -0.17, 21.19], [-3.97, 2.28, 22.77], [-1.98, 1.14, 22.55], [-0.0, 2.26, 6.85], [-3.93, 4.53, 7.48], [-5.88, -3.39, 9.01], [-0.0, 2.26, 10.51], [-3.92, 4.53, 11.18], [0.0, 2.27, 12.95], [-3.92, -2.27, 13.6], [0.0, 0.0, 15.1], [0.0, 2.27, 16.59], [-3.92, -2.27, 17.24], [-0.05, 2.23, 19.05], [-3.91, 4.53, 19.68], [-5.61, 3.25, 21.28], [-5.82, -1.16, 22.66], [-3.86, 4.55, 23.49], [-1.96, 5.66, 6.85], [-0.0, 4.53, 7.48], [-1.96, 3.4, 9.01], [-1.96, 5.66, 10.51], [-5.88, 1.13, 11.18], [-1.96, 5.66, 12.95], [0.0, 4.53, 13.6], [-1.96, 3.4, 15.1], [-1.96, 5.66, 16.59], [0.0, 4.53, 17.24], [-1.95, -1.07, 19.05], [-5.88, 1.12, 19.69], [-1.96, 3.67, 21.17], [-1.93, 5.62, 22.65], [-0.01, 4.46, 23.44], [-2.67, -0.02, 36.35], [-0.7, -0.04, 33.71], [-1.68, 1.66, 31.19], [-2.66, -0.23, 28.59], [-3.61, -1.98, 25.82], [-2.67, 3.38, 36.35], [-0.7, 3.36, 33.71], [-1.68, 5.06, 31.19], [-2.56, 3.34, 28.65], [-3.54, 1.6, 26.32], [-5.61, -1.72, 36.35], [-3.65, -1.74, 33.71], [-4.62, -0.04, 31.19], [-5.56, -1.58, 28.62], [-0.7, 0.55, 26.03], [-5.61, 1.68, 36.35], [-3.65, 1.66, 33.71], [-4.62, 3.36, 31.19], [-5.63, 1.79, 28.63], [-0.51, 4.07, 25.73]], "largest_force_eV_per_A": 0.036}, "notes_on_the_results": {"known_limit": "Against measurements of liquid metals on crystals with a gap, this method's works of separation did worse than predicting no change. They are those of ideal, clean faces, and can be many times the measured ones, above all on diamond, SiC and nitrides. ", "warnings": ["The calculated cell of In differs in shape from its measured one by over 5%, so the fit and the strains may not be the real crystal's."]}, "run_times": ["structure search with the learned potential PET-MAD and D3 (65 atoms): 89 s on 16 vCPUs (AMD EPYC).", "r²SCAN+rVV10 potentials and edges of a bulk crystal in our DFT code (5 atoms): 6 s on 16 vCPUs (AMD EPYC).", "HSE06 band edges of a bulk crystal in our DFT code (5 atoms): 7 s on 16 vCPUs (AMD EPYC).", "r²SCAN+rVV10 relaxation of a slab in our DFT code, 3 runs (20 to 65 atoms): 19 to 301 s each on 16 vCPUs (AMD EPYC).", "r²SCAN+rVV10 single point of a slab in our DFT code, 3 runs (20 to 65 atoms): 13 to 139 s each on 16 vCPUs (AMD EPYC)."]}